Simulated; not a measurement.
{"formula": "CoRh6Pt2", "space_group": "C2/m", "property": "relaxed structure and formation energy", "method": {"name": "r²SCAN", "program": "dft", "known_error": "On magnetic metals in our tests, it missed measured formation enthalpies by 0.08 eV per atom and volumes by 2% on average. Its competing phases and elements may have used any of our builds. Put on one zero, their energies agreed within 0.13 meV per atom in nine of ten, but about one magnetic run in fifty ended in another state."}, "notes": ["A learned potential took the relaxation's first steps, and DFT finished it. No distortion of lower symmetry was looked for, except any that an order of spins or orbitals brings, so the crystal may be unstable against one.", "The values with spin–orbit coupling rest on a further run, with no atom moved and the spins started along c. All the others leave it out.", "The hull is built from a list of measured and predicted phases of these elements, in the same method. Most of those were relaxed by a learned potential and then loosely by DFT, which in a few left the potential's cell as it was.", "In our tests the cohesive energies of 22 transition metals missed by 0.4 eV per atom on average, and a compound carries its elements' errors in proportion.", "The states at the Fermi level are averaged over about 0.1 eV.", "A label such as Rh1 counts that element's sites, in the structure's order.", "The formation energy is relative to ferromagnetic fcc Co (lower in r²SCAN than its usual form), fcc Rh and fcc Pt.", "Our list of phases has no other structure of this formula, so none was compared.", "r²SCAN puts the magnetic metals Cr, Fe and Co too low in energy beside many of their compounds, so one that has been made can seem unstable, most of all where that element is among its competing phases. In our tests, the formation energies of CoSb, Co₂P, Zr₂Co, HfCo₂, FeGe, FeSi and Cr₃Si lay about 0.1 to 0.2 eV per atom above measured ones, but those of Pt's alloys with Cr or Fe (CrPt₃, FePt, FePt₃ and Fe₃Pt) lay about as far below.", "r²SCAN can give a metal moments that are too large, or that the real one lacks, and can choose the wrong order."], "structure": {"cell": {"a": 8.525, "b": 3.809, "c": 8.1, "beta": 108.5}, "sites": [["Co", "2a", 0, 0, 0], ["Rh", "4i", 0.0024, 0, 0.6776], ["Rh", "4i", 0.3315, 0, 0.1055], ["Rh", "4i", 0.3407, 0, 0.7877], ["Pt", "4i", 0.3337, 0, 0.4421]], "relaxed_in": "r²SCAN", "before_relaxation": {"source": "a calculated one from the Alexandria database", "space_group": "C2/m", "cell": {"a": 8.598, "b": 3.837, "c": 8.179, "beta": 108.45}, "sites": [["Co", "2a", 0, 0, 0], ["Rh", "4i", 0.0024, 0, 0.6766], ["Rh", "4i", 0.3323, 0, 0.1058], ["Rh", "4i", 0.3393, 0, 0.7868], ["Pt", "4i", 0.3336, 0, 0.4425]]}}, "values": {"formation_energy_eV_per_atom": -0.011, "energy_above_hull_meV_per_atom": 40, "cohesive_energy_eV_per_atom": 5.43, "band_gap_eV": 0.0, "states_at_fermi_level_per_eV_per_atom": 1.2, "unenhanced_sommerfeld_coefficient_mJ_per_K2_per_mol_of_atoms": 2.84, "density_g_per_cm3": 14.2, "volume_Å3_per_atom": 13.86, "magnetic_order": "antiferromagnetic", "kind_of_order_is_decided_in_this_method": true, "net_moment_μB_per_formula_unit": 0.0, "formation_energy_with_spin_orbit_eV_per_atom": -0.011, "band_gap_with_spin_orbit_eV": 0.0, "states_at_fermi_level_with_spin_orbit_per_eV_per_atom": 1.19, "dimensions_of_bonding": 3, "is_polar": false, "nearest_neighbours_Å": {"Rh–Rh": 2.6, "Co–Rh": 2.62, "Pt–Pt": 2.69}, "neighbours": {"Co": "12 Rh (2 at 2.62, 4 at 2.64 and 6 at 2.68 Å) [cuboctahedron]", "Rh1": "1 Co at 2.62 Å, 6 Rh (4 at 2.67, 1 at 2.73 and 1 at 2.86 Å) and 5 Pt (3 at 2.72 and 2 at 2.76 Å) [cuboctahedron]", "Rh2": "8 Rh at 2.60 to 2.71 Å, 3 Co at 2.68 Å and 1 Pt at 2.72 Å [cuboctahedron]", "Rh3": "7 Rh at 2.60 to 2.73 Å, 2 Co at 2.64 Å and 3 Pt (2 at 2.75 and 1 at 2.78 Å) [cuboctahedron]", "Pt": "3 Pt (1 at 2.69 and 2 at 2.72 Å) and 9 Rh at 2.72 to 2.78 Å [cuboctahedron]"}, "shortest_distances_of_other_pairs_Å": {"Co–Pt": 3.8, "Co–Co": 3.81}, "lowest_mixture_of_other_formulas": [{"formula": "Rh", "share_of_atoms": 0.667}, {"formula": "CoPt2", "space_group": "I4/mmm", "share_of_atoms": 0.333, "formation_energy_eV_per_atom": -0.152, "structure_is_from": "Alexandria"}], "energy_above_that_mixture_meV_per_atom": 40}, "run_times": {"relaxation_and_ground_state": ["The learned potential PET-OMat, first guess at the structure, which DFT may not use (9 atoms): 12 s on 4 vCPUs (AMD EPYC).", "r²SCAN single point, 2 runs (9 atoms): 15 s (400 k-points, light settings) and 29 s (72 k-points, spin-polarised) on 4 vCPUs.", "r²SCAN single point, 13 runs (spin-polarised): from 11 s (9 atoms, 400 k-points, light settings) to 3.5 min (36 atoms, 128 k-points, light settings) on 16 vCPUs (Intel Xeon), summing to 11 min.", "r²SCAN relaxation, 3 runs (spin-polarised, 4 steps): from 28 s (9 atoms, 300 k-points) to 54 s (18 atoms, 400 k-points) on 16 vCPUs, summing to 1.9 min.", "r²SCAN single point with band energies (18 atoms, 400 k-points, bands at 291 k-points, spin-polarised): 2.0 min on 16 vCPUs (Intel Xeon).", "r²SCAN single point with density of states (18 atoms, 96 k-points, 768-point k-mesh for the density of states, spin-polarised): 93 s on 16 vCPUs (Intel Xeon).", "r²SCAN+SOC single point with density of states (18 atoms, 96 k-points, 768-point k-mesh for the density of states): 4.3 min on 16 vCPUs (Intel Xeon).", "Together these used 5.7 vCPU-hours."]}}